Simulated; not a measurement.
{"formula": "Be2GeSiAs4", "space_group": "I-4", "property": "point defect", "of": {"defect": "Si vacancy"}, "method": {"name": "r²SCAN supercell at one k-point, searched from several starting structures in PBEsol, corrected for its size, and set against HSE06's band edges", "program": "VASP 6.6.1, with our DFT code for the band edges and the permittivity, and pydefect 0.10.1 for the correction", "known_error": "This sort of defect wasn't checked systematically, but donors' levels deeper than 0.1 eV were 0.4 eV from measured ones on average, and anion vacancies' 0.6 eV; formation energies were 0.5 eV off for Schottky and Frenkel pairs, nearly all in halides, and a like calculation of neutral oxygen vacancies was 0.8 eV off."}, "notes": ["Charges from +2 to −4 were calculated, in a supercell of 48 atoms whose images lie 10.0 Å apart. There, at one mean-value k-point, away from Γ, VASP relaxed 44 defect structures with PBEsol, and then, with r²SCAN, the best at each charge that the defect held. A relaxation stops, often at its first step in the second functional, once it is predicted to gain under 4 meV more in the first or 8 meV in the second, and that gain is counted. One that runs out of steps may have up to 50 meV left. The size correction (after Kumagai and Oba) uses a static permittivity of 11.3 to 11.6 by axis.", "At a charge of −2 or above, the vacancy's holes can bond the anions around it in many ways. So further starting structures brought those anions together, or moved one towards the empty site. The most promising new structures, if any, were also relaxed in r²SCAN, and count where it finds them clearly lower. A still lower one isn't ruled out."], "caution": "Some of these results are doubtful; see the notes after them.", "structure": {"cell": {"a": 5.367, "c": 10.745}, "sites": [["Be", "2a", 0, 0, 0], ["Be", "2c", 0, 0.5, 0.25], ["Ge", "2b", 0, 0, 0.5], ["Si", "2d", 0, 0.5, 0.75], ["As", "8g", 0.2274, 0.2441, 0.1273]], "relaxed_in": "r²SCAN", "starting_structure": "a calculated one from the Open Quantum Materials Database"}, "values": {"host_band_gap_eV": 1.26, "stable_charges": [1, 0], "transition_levels": [{"charges": "+1/0", "above_valence_band_eV": 0.12, "below_conduction_band_eV": 1.13}], "formation_energy_with_fermi_level_at_valence_band_top_eV": {"+2": 1.98, "+1": 1.84, "0": 1.96, "-1": 3.82, "-2": 4.82, "-3": 6.17}, "formation_energy_with_fermi_level_in_mid_gap_eV": 1.96, "growth_for_these_energies": {"favours_the_defect": "most", "chemical_potentials_from_elements_at_0_K_eV": {"Si": -0.47}, "in_equilibrium_with": ["solid BeSiAs₂ from the Materials Project", "solid BeAs₂ (structure by analogy)"]}, "opposite_growth": {"chemical_potentials_from_elements_at_0_K_eV": {"Si": -0.21}, "in_equilibrium_with": ["elemental Ge", "solid BeGeAs₂ from the Materials Project", "solid BeSiAs₂ from the Materials Project"], "adds_to_formation_energy_eV": 0.26}, "unpaired_electrons": {"+1": 1, "0": 0}}, "ground_state": {"method": "r²SCAN", "program": "our DFT code", "energy_above_hull_meV_per_atom": 0, "magnetic_order": "none"}, "notes_on_the_results": {"notes": ["Aligned by the mean electrostatic potential, HSE06's valence-band top lies 0.21 eV below r²SCAN's, and its conduction-band bottom 0.17 eV above r²SCAN's, whose gap is 0.87 eV with the supercell's settings. Unless it is said below, a deep level stays put while those edges move, so its depth changes by that edge's shift.", "No negative state was found to be stable in the gap (though the crossing (0/−2) lies only 0.17 eV inside the conduction band).", "At a charge of 0, one As atom nearby moves 2.1 Å, into the empty site, and then has 3 As at 2.46 to 2.49 Å. At a charge of +1, with one unpaired electron and 45% of the atoms' spin on one Ge, one As atom nearby moves 2.1 Å, into the empty site, and then has 3 As at 2.47 Å.", "These numbers aren't settled, and are only for information. With the Fermi level at the valence-band top, the formation energy came out at 8.04 eV at a charge of −4.", "At a charge of +2, where it isn't stable, the last carriers may be the band's own, which only so small a cell holds near the defect. The size correction reaches 2.2 eV, so the energy at a charge of −3 is less sure. The level (+1/0) lies inside r²SCAN's own valence band, and would leave the gap if it moved with that edge to HSE06's. At a charge of 0 and +1 it has in effect become As on Si's site beside a vacancy of As. No barrier to that change was calculated, so a plain vacancy may persist, with other levels. Only the nearest neighbours are listed, so longer bonds may be left out.", "The remaining notes are on the crystal's structure and ground state.", "At its size, the gap in r²SCAN is typically 20 to 40% too narrow, by our tests, and can be under half the real one."]}, "run_times": {"this_property": ["Our DFT code, r²SCAN single point (8 atoms, 75 k-points): 5 s on 4 vCPUs (AMD EPYC).", "Our DFT code, HSE06 single point with band energies (8 atoms, 5×5×5 k-mesh, bands at 2 k-points): 59 s on 16 vCPUs (AMD EPYC).", "Our DFT code, r²SCAN single point with band energies (8 atoms, 128 k-points, bands at 4 k-points): 10 s on 4 vCPUs (AMD EPYC).", "Our DFT code, r²SCAN DFPT Γ-point phonons, permittivity and Born charges with their ground state (8 atoms, 128 k-points, 432-point k-mesh for the density and further k-points of its own for the field's response): 75 s on 16 vCPUs (AMD EPYC).", "pydefect, finite-size charge corrections, 40 runs: 2 to 3 s each on 4 vCPUs (AMD EPYC), summing to 81 s.", "Its runs, timed or not, include those on the perfect crystal, and any on an element, but not those behind its hull of competing phases."]}}